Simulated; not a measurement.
{"formula": "SrGe5", "space_group": "Imma", "property": "optical response and colour of a metal", "method": {"name": "r²SCAN", "program": "dft", "known_error": "In our tests on 21 metals, its reflectance near 633 nm missed the measured one by 4 percentage points in the median, but by 19 to 28 in copper, TiN and AuAl₂, and in an earlier test by 38 in VN."}, "notes": ["The spectrum is that of independent particles, without local fields or spin–orbit coupling. The free electrons' damping isn't calculated, but taken as 0.1 eV. The transitions between bands are smeared by 0.1 eV, and their lifetimes, which would smooth peaks and dips, are left out.", "A reflectance is a flat surface's at normal incidence, and the colour is that of its mirror reflection in daylight. They and ε are means over polarisations. The film is free-standing and has that mean ε, and the sunlight is AM1.5G. The sphere is far smaller than the wavelength, and a value for a range is a mean over photon energy.", "The lowest plasmon is taken as the first energy at which ε₁ rises through zero with an ε₂ under 2, or under 5 if that zero is sharp. The strongest peak of energy loss can lie far higher. Over 8 eV ε₁ often grazes zero, so the plasmon can be many eV wide, and another zero could have counted. Its energy hasn't been tested against measurement."], "structure": {"cell": {"a": 4.892, "b": 8.39, "c": 13.078}, "sites": [["Sr", "4e", 0, 0.25, 0.0376], ["Ge", "4e", 0, 0.25, 0.2907], ["Ge", "8h", 0, 0.0219, 0.6178], ["Ge", "8h", 0, 0.0971, 0.8129]], "relaxed_in": "r²SCAN", "starting_structure": "a guess, made by putting other elements into another crystal's structure, and relaxing or resizing it with learned potentials"}, "values": {"unscreened_plasma_energy_of_free_electrons_eV": 5.23, "least_unscreened_plasma_energy_over_polarisations_eV": 2.19, "polarisation_of_plasmon_and_onset": "along a", "lowest_plasmon_eV": 14.4, "interband_onset_eV": null, "reflectance_percent": {"450 nm": 63, "550 nm": 63, "633 nm": 61, "650 nm": 61}, "permittivity_at_633_nm": {"ε1": 6.6, "ε2": 29}, "interband_ε2": {"0.5 eV": 31, "0.75 eV": 28, "1 eV": 24, "1.25 eV": 21, "1.5 eV": 25, "2 eV": 29, "3 eV": 21, "5 eV": 6.9}, "colour_CIELAB": {"L*": 83, "a*": 0, "b*": 0, "C*": 0}, "sunlight_absorbed_by_an_opaque_piece_percent": 38, "daylight_through_a_10_nm_film_percent": 14, "width_of_hyperbolic_range_eV": 0.42, "absorption_of_a_small_sphere_in_water_um2_per_um3": {"400 to 700 nm": 9.1, "700 to 1350 nm": 3.1}, "mean_interband_ε2_from_800_to_2500_nm": 25}, "ground_state": {"method": "r²SCAN", "program": "dft", "energy_above_hull_meV_per_atom": 163, "magnetic_order": "none"}, "notes_on_the_results": {"notes": ["The free electrons' plasma energy is 5.23 eV (8.0 along a, 2.2 along b and 3.7 along c). The plasmon is given for light polarised along a, where the crystal conducts best. With the transitions between bands, the lowest plasmon lies at 14.40 eV, where that polarisation's ε₁ rises through zero and ε₂, with the free electrons' part, is 0.20.", "Up to 8 eV, the mean ε₂ of the transitions between bands has a local peak of 30 at 2.1 eV. For light polarised along a, the ε₂ of the transitions between bands is already over 1 at 0.3 eV, the lowest energy that is looked at, so no onset is given. A clear window, in which it stays under 1 just above the plasmon, is looked for only where the plasmon lies under 5 eV.", "At 633 nm, by axis, ε is −17 + 24i along a, 16 + 43i along b and 22 + 20i along c. Depending on the polarisation, it reflects 72% along a, 62% along b and 50% along c, a contrast of 22 points.", "The absorption of a small sphere of it in water has no strong, clear peak between 0.5 and 5 eV, but rises to 60 μm² per μm³ by 5 eV. The sphere's plasmon needs ε₁ near −3.5 and a small ε₂.", "From 0.91 eV to 1.33 eV the crystal is hyperbolic: ε₁ is negative for one polarisation and positive for another, and in both larger in size than ε₂. The loss matters least at 1.04 eV, where ε is −54 + 49i along a, 32 + 15i along b and 2.8 + 12i along c. Its lower end is set by the negative ε₁, and just beyond it ε is −65 + 66i along a. Its upper end is set by the negative ε₁, and just beyond it ε is −32 + 32i along a. The next widest such range is from 0.54 to 0.75 eV."]}, "run_times": {"this_property": ["r²SCAN single point with independent-particle optics (12 atoms, 288 k-points, 144-point k-mesh for the optics, 169 bands, k·p interpolation between the k-points): 5.0 min on 4 vCPUs (Intel Xeon)."]}}